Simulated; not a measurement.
{"formula": "Cs3Np2O7", "space_group": "P2_1/m", "property": "magnetic ground state among collinear orders", "method": {"name": "r²SCAN", "program": "dft", "known_error": "On compounds of Ce, Yb and the actinides in our tests, it told rightly whether a magnet has a net moment or is an antiferromagnet in 29 of 41, and gave moments to 30 of 43 that have no magnetic order."}, "notes": ["The moments are spins alone, and a site's is that within a sphere whose radius is about 0.4 of its atom's shortest bond.", "A label such as Np1 counts that element's sites, in the structure's order.", "A partly filled 5f shell has several states in r²SCAN, and a calculation can end in one that is up to 0.1 eV per atom above the lowest, with another gap and another ranking of the magnetic orders. An order of the 5f electrons can distort a crystal far more here than it really does: in our tests it strained a cubic one by 3.5%.", "The moments on neptunium are the spins alone, without the orbital moment, which opposes the spin and is usually as large or larger. The real moments on neptunium, and their order, may be quite different, or they may vanish.", "r²SCAN puts the filled 5f levels of neptunium too high and the empty ones too low, so the real gap may be much wider than r²SCAN's, as it was by 1.5 to 2 eV in our tests of three dioxides."], "caution": "Some of these results are doubtful; see the notes after them.", "structure": {"cell": {"a": 6.208, "b": 6.214, "c": 12.361, "beta": 104.38}, "sites": [["Cs", "2e", 0.0578, 0.25, 0.1166], ["Cs", "2e", 0.2501, 0.25, 0.4998], ["Cs", "2e", 0.4413, 0.25, 0.8814], ["Np", "2e", 0.6578, 0.25, 0.317], ["Np", "2e", 0.8453, 0.25, 0.6891], ["O", "2e", 0.5773, 0.25, 0.1593], ["O", "2e", 0.7417, 0.25, 0.4806], ["O", "2e", 0.9281, 0.25, 0.8537], ["O", "4f", 0.0793, 0.0155, 0.6866], ["O", "4f", 0.3909, 0.5156, 0.3129]], "relaxed_in": "r²SCAN", "starting_structure": "a calculated one from the Alexandria database"}, "values": {"magnetic_order": "antiferromagnetic", "kind_of_order_is_decided_in_this_method": true, "net_moment_μB_per_formula_unit": 0.0, "site_moments_μB": {"Np1": [1.61, -1.61], "Np2": [1.05, -1.05], "O2": [0.06, -0.06], "O1": [0.1, -0.1], "O3": [0.06, -0.06], "O4": [0.05, -0.05], "O5": [0.05, -0.05]}, "list_of_orders": [{"order": "the ground state's order (spins opposed in none of the Np1–Np2 pairs at 4.39 Å, all at 4.46 Å and all of the Np2–Np2 pairs at 8.07 Å)", "energy_meV_per_magnetic_atom": -5.1}, {"order": "spins opposed in none of the Np1–Np2 pairs at 4.39 Å, all at 4.46 Å and none of the Np2–Np2 pairs at 8.07 Å", "energy_meV_per_magnetic_atom": -5.1}, {"order": "spins opposed in half of the Np1–Np2 pairs at 4.39 Å, all at 4.46 Å and none of the Np2–Np2 pairs at 8.07 Å", "energy_meV_per_magnetic_atom": -3.4}, {"order": "spins opposed in all of the Np1–Np2 pairs at 4.39 Å, all at 4.46 Å and none of the Np2–Np2 pairs at 8.07 Å", "energy_meV_per_magnetic_atom": -0.3}, {"order": "parallel spins", "energy_meV_per_magnetic_atom": 0}]}, "ground_state": {"method": "r²SCAN", "program": "dft", "energy_above_hull_meV_per_atom": null}, "notes_on_the_results": {"notes": ["By their coarse meshes of k-points, the list's energies can be several meV off.", "The crystal's structure is within 0.1 Å of space group Cmcm.", "The crystal's relaxation began in space group I4/mmm with 12 atoms in the primitive cell, and didn't keep that symmetry.", "Spins are parallel out to 4.39 Å, and opposed in all of the Np1–Np2 pairs at 4.46 Å and in half of the Np1–Np1 pairs at 6.21 Å. The spins form alternating (001) layers, 4.5 to 7.5 Å apart. The pairs that O bridges at over 140° are Np–O–Np at 4.39 Å (179 to 180°), all parallel; and Np–O–Np at 4.46 Å (179°), all opposed.", "This is the lowest state found from 23 collinear starts. The list's distances and energies, per Np, are from rougher runs with fewer k-points, on the structure relaxed from parallel spins. With the two compared states relaxed and with the full k-points, this state lies 5.2 meV per Np below parallel spins. The list leaves out further states, from −3.4 up.", "The f electrons can settle in several states here, and a plain start needn't reach the lowest. So after a first relaxation and search of the magnetic orders, the DFT code searched for it, on coarse settings and with no symmetry imposed. The r²SCAN structure and order were then found again, starting from that search's orbitals, which may have less symmetry than the structure that is given. A lower state may still exist, as in a larger cell. The starts and orders that this record tells of are the second search's. Each search of the orbitals was also tried with a negligible U, of 10⁻⁶ eV, which can change where it ends. The crystal isn't compared with competing phases, since their orbitals weren't searched in that way. The ground state wasn't run with spin–orbit coupling, since such a run can't be started from chosen orbitals here."]}}